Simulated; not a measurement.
{"property": "adsorption energy beyond DFT", "adsorbate": "H2O", "adsorbate_name": "water", "adsorbate_formula": "H2O", "surface": "a free monolayer of WS₂", "series": ["Adsorption of the hydrides of C, N, O and F on a free monolayer of WS₂, changing the element", "Adsorption of water and the alcohols, ROH, on a free monolayer of WS₂, changing the group R", "Adsorption of oxidants on a free monolayer of WS₂, changing the oxidant", "Adsorption of H2O on layered materials, changing the material"], "definition": "The energy of the slab with one adsorbate, less those of the relaxed clean slab and the free adsorbate, so that a negative one means binding. It has no zero-point, thermal or spin–orbit term.", "slab": "The sheet has the bulk crystal's lattice, and one atom is held so that it can't drift. Its cell has 32 S and 16 W, and one adsorbate on one side, which is 0.72 per nm².", "structures": "A value beyond DFT is from single points on r²SCAN+rVV10's lattice and structures, and not at its own minimum. The structure with the adsorbate is the lowest found in which it stays whole, from poses that learned potentials proposed. No atom of it is within bonding distance of the surface, and it has no ordinary hydrogen bond.", "methods": {"RPA": "Exact exchange and the RPA's correlation on PBEsol's orbitals, with PAW, cutoffs of 570 eV for the orbitals and 200 eV for the response, and the DFT code's own corrections for that cutoff and for the mesh. It takes the whole slab, without spin, in a cell 18 Å high, with the k-point (0.5, 0.5), and the free adsorbate in a box. rSE adds renormalised single excitations.", "the functionals": "Plane-wave PAW DFT, with a dipole correction and Gaussian smearing of 0.01 eV, extrapolated to none. r²SCAN+rVV10 relaxed the slabs at a cutoff of 570 eV with a shifted 2×2 mesh. rev-vdW-DF2, RPBE-D3, HSE06-D3 and ωB97M-V are self-consistent single points on those structures, at 510 eV (570 for ωB97M-V). D3 is the dftd3 library's, with zero damping for RPBE and Becke–Johnson damping for HSE06. The free adsorbate is in a box, at Γ. The DFT code's cutoffs are the middle of a smooth edge, and its single points have its search for lower electronic states. The slab's runs have no spin, and that with the adsorbate was tested for a magnetic state."}, "known_errors": {"beyond DFT": "This sort of face and adsorbate is unchecked against measurements. In 76 adsorptions on covalent faces, mostly weak ones (with a median of 0.4 eV), correcting a cluster to CCSD(T) moved RPA+rSE by 0.03 eV (6%) on average, and the RPA alone lay 0.09 eV (17%) from the result. In tests of convergence alone, a finer mesh or a higher response cutoff moved the RPA by 0.01 eV (1%) on average.", "the functionals": "Against 9 measured energies of hydrocarbons, N₂ and CO on graphite or graphene, r²SCAN+rVV10 passed our check. It missed them by 0.01 eV on average (3% of their mean), and changes between like cases by 0.02 eV (7%). The other methods' errors in the energies were 6% in rev-vdW-DF2 and 6% in RPBE-D3. No other layered crystal was checked, so this case counts as unchecked. In 76 adsorptions of molecules on silicon and, less often, its oxide and nitride, mostly weak ones, the mean differences from our values corrected to CCSD(T) were 8% (0.05 eV) for r²SCAN+rVV10, 10% for rev-vdW-DF2, 12% for ωB97M-V, 15% for RPBE-D3 and 17% for HSE06-D3. In 70 random cases, two searches that were at least as thorough as this one differed by over 0.05 eV in five (by up to 1.2 eV, or about 50%), and in a sixth only one of them found a minimum with the molecule whole. So a lower structure is missed in a few per cent or more. In 25 cases, 1.3 to 2 times the area moved the energy by 0.02 eV on average (1%), and 0.19 at most. In 27 cases on nine crystalline faces, a slab half as thick again moved it by 0.01 eV on average (1%) and 0.08 at most, but on rutile TiO₂(110) the thickness moved it by up to 0.3 eV (12%)."}, "doubts": ["Some of these results are doubtful; see the notes after them."], "adsorption_energy_eV": {"RPA+rSE": -0.14, "RPA": -0.07, "r²SCAN+rVV10": -0.14, "rev-vdW-DF2": -0.13, "RPBE-D3": -0.15, "HSE06-D3": -0.17, "ωB97M-V": -0.14}, "agreement": "All the methods agree on the sign.", "parts_of_RPA+rSE_eV": {"without_correlation": 0.19, "RPA_correlation": -0.26, "single_excitations": -0.07}, "structure": {"about": "In Å, from the slab's nearest atom, with z along the outward normal.", "cell_ang": [[12.682, 0.0, 0.0], [-6.341, 10.983, 0.0], [0.0, 0.0, 20.0]], "adsorbate": ["O 1.54 -0.93 2.95", "H 0.73 -0.52 2.65", "H 1.47 -1.84 2.65"], "nearest_atoms_of_the_slab": ["S 0.00 0.00 0.00", "S 1.59 -2.75 0.00", "S 3.18 0.00 0.01", "S -1.58 -2.75 0.00", "S 1.59 2.74 0.00", "S 4.76 -2.75 0.00", "W 0.00 -1.83 -1.56", "W 1.59 0.91 -1.56", "W 3.17 -1.83 -1.56", "S -3.17 0.00 0.00"]}, "notes_on_the_results": {"doubts": ["Single excitations make 45% or more of RPA+rSE's value, and in such cases it has mostly bound more strongly than CCSD(T), by about a quarter."]}, "run_times": ["the RPA on PBEsol's orbitals, in the DFT code, 2 runs (48 to 51 atoms): 38 to 42 s each on one H200.", "the RPA on PBEsol's orbitals, for the free adsorbate, in the DFT code (3 atoms): 14 s on one H200."]}